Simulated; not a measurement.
{"formula": "LaFeAl5", "space_group": "P4/mmm", "property": "orbital make-up of the electronic states", "method": {"name": "r²SCAN, with Löwdin's projections of the states", "program": "our DFT code", "known_error": "In our tests on 61 crystals, our DFT code and VASP agreed within 0.05 eV on a centre and 1 point on a share nine times in ten, but another choice of orbitals often changes a share by 10 to 60% of itself, and typically moves a centre by 0.1 eV, or by 0.3 for an early metal's d and 0.7 for a metal's p."}, "notes": ["Our DFT code projects the states on free atoms' orbitals, made orthogonal by Löwdin's method, and our own script averages over energy, so counts and shares are approximate.", "A shell's centre is the mean energy of the middle 80% of its filled states, over all its element's atoms, and its marks are the means around their 10% and 90% points. Its count includes its share of the bonds, so a formally empty shell has one too.", "Energies are from the Fermi level, and states are counted down to −12 eV, or −17 for La 5d and Al 3p. A shell may have gaps between its marks, so its centre is a mean and needn't be a level. Weight in a distant band can pull a mark far out, and the centre too.", "Densities of states are of both spins, and are converged to about 5%, except beside narrow peaks and in dips. Those at the Fermi level are averaged over about 0.1 eV, so beside a steep edge they take in its tail.", "The rest of the states lies in shells that aren't named, such as most elements' outer s, or in no orbital, as between the atoms. Most metals' empty p shells aren't projected on, so their neighbours' counts and shares take in part of that weight.", "The d shell of La is wide enough to take in part of the neighbours' states, so its weight in the filled states and at the Fermi level can be too high.", "The f shell of La is empty in the free atom, so its count is mixed in from other states, and its weight in the filled states and at the Fermi level depends much on the projection.", "The remaining notes are on the crystal's structure and ground state.", "r²SCAN puts the magnetic metals Cr, Fe and Co too low in energy beside many of their compounds, so one that has been made can seem unstable, most of all where that element is among its competing phases.", "r²SCAN can give a metal moments that are too large, or that the real one lacks, and can choose the wrong order."], "values": {"filled_shells": {"La 5d": {"electrons_per_atom": 2.9, "centre_eV": -2.37, "lower_mark_eV": -5.5, "upper_mark_eV": -0.6}, "La 4f": {"electrons_per_atom": 0.1, "centre_eV": -1.56, "lower_mark_eV": -3.9, "upper_mark_eV": -0.3}, "Fe 3d": {"electrons_per_atom": 6.9, "centre_eV": -2.14, "lower_mark_eV": -3.6, "upper_mark_eV": -0.7}, "Al 3p": {"electrons_per_atom": 2.0, "centre_eV": -2.98, "lower_mark_eV": -7.7, "upper_mark_eV": -0.8}}, "states_at_the_fermi_level_per_eV_per_atom": 0.26, "mean_states_per_eV_per_atom_in_ranges_from_the_fermi_level": {"−1.5 to 0 eV": 0.65, "−0.3 to 0 eV": 0.24, "0 to 0.3 eV": 0.33, "0 to 1.5 eV": 0.45}, "shares_at_the_fermi_level_percent": {"Al 3p": 42, "Fe 3d": 28, "La 5d": 18, "La 4f": 3, "the rest": 9}, "states_at_the_fermi_level_per_eV_per_atom_of_its_element": {"La 5d": 0.33, "La 4f": 0.059, "Fe 3d": 0.53, "Al 3p": 0.15}}, "structure": {"cell": {"a": 4.33, "c": 7.107}, "sites": [["La", "1a", 0, 0, 0], ["Fe", "1b", 0, 0, 0.5], ["Al", "1c", 0.5, 0.5, 0], ["Al", "4i", 0, 0.5, 0.3173]], "relaxed_in": "r²SCAN", "starting_structure": "a calculated one from the Alexandria database"}, "ground_state": {"method": "r²SCAN", "program": "our DFT code", "energy_above_hull_meV_per_atom": 139, "magnetic_order": "antiferromagnetic"}, "notes_on_the_results": {"notes": ["Within 1.5 eV of the Fermi level the density of states, per eV and atom and averaged over about 0.1 eV, is highest (1.16) at −1.45 eV. It stays above half of that from −1.88 to −0.53 eV, which reaches beyond those 1.5 eV. Within 1.5 eV of the Fermi level it is lowest (0.22) at −0.15 eV."]}, "run_times": {"this_property": ["Our DFT code, r²SCAN single point with density of states (14 atoms, 7×7×7 k-mesh, 12×12×12 k-mesh for the density of states, spin-polarised): 58 s on 16 vCPUs (Intel Xeon)."]}}